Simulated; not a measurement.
{"formula": "Li2TaVS4", "space_group": "P-6m2", "property": "magnetic ground state among collinear orders", "method": {"name": "r²SCAN", "program": "dft", "known_error": "On metals of V to Ni other than oxides and halides in our tests, it told rightly whether a magnet has a net moment or is an antiferromagnet in 82 of 96, made strong magnets' net moments 14% too large on average, and gave moments to 13 of 22 that have no magnetic order. Its competing phases and elements may have used any of our builds. Put on one zero, their energies agreed within 0.13 meV per atom in nine of ten, but about one magnetic run in fifty ended in another state."}, "notes": ["The moments are spins alone, and a site's is that within a sphere whose radius is about 0.4 of its atom's shortest bond.", "The values with spin–orbit coupling rest on a further run, with no atom moved and the spins started along c. All the others leave it out.", "Plain r²SCAN's moments in the antiferromagnetic metals that we tested were about right where the measured ones are large, but 1 to 2 μB too high where those are about 2 μB or less. Plain r²SCAN also gives moments, small or large, to many metals that have no magnetic order."], "caution": "Some of these results are doubtful; see the notes after them.", "structure": {"cell": {"a": 3.333, "c": 12.767}, "sites": [["Li", "2g", 0, 0, 0.2539], ["Ta", "1a", 0, 0, 0], ["V", "1b", 0, 0, 0.5], ["S", "2h", "1/3", "2/3", 0.1234], ["S", "2i", "2/3", "1/3", 0.3853]], "relaxed_in": "r²SCAN", "starting_structure": "a calculated one from the Open Quantum Materials Database"}, "values": {"magnetic_order": "antiferromagnetic", "kind_of_order_is_decided_in_this_method": true, "net_moment_μB_per_formula_unit": 0.0, "site_moments_μB": {"V": [1.27, -1.27]}, "with_spin_orbit": {"sizes_of_spin_moments_μB": {"V": 1.28}}, "without_it_on_the_same_k_points": {"sizes_of_spin_moments_μB": {"V": 1.28}}, "list_of_orders": [{"order": "the ground state's order (spins opposed in 2/3 of the V–V pairs at 3.30 Å, 1/3 at 5.72 Å and none at 12.78 Å)", "energy_meV_per_magnetic_atom": -91}, {"order": "spins opposed in 2/3 of the V–V pairs at 3.30 Å, 1/3 at 5.72 Å and all at 12.78 Å", "energy_meV_per_magnetic_atom": -91}, {"order": "spins opposed in 2/3 of the V–V pairs at 3.30 Å, 2/3 at 5.72 Å and half at 12.78 Å", "energy_meV_per_magnetic_atom": -71}, {"order": "spins opposed in 2/3 of the V–V pairs at 3.30 Å, 2/3 at 5.72 Å and all at 12.78 Å", "energy_meV_per_magnetic_atom": -71}, {"order": "no moments", "energy_meV_per_magnetic_atom": 0}]}, "ground_state": {"method": "r²SCAN", "program": "dft", "energy_above_hull_meV_per_atom": 18}, "notes_on_the_results": {"notes": ["By their coarse meshes of k-points, the list's energies can be several meV off.", "Spins are opposed in 2/3 of the V–V pairs at 3.33 Å. The spins form (110) layers 1.7 Å apart, two up and two down.", "This is the lowest state found from nine collinear starts. The list's distances and energies, per V, are from rougher runs with fewer k-points, on the structure relaxed from parallel spins. With the two compared states relaxed and with the full k-points, this state lies 109 meV per V below the state without moments. The list leaves out further states, from −71 up.", "By our own fit to the orders' energies, the couplings compete. So a non-collinear order, which this search leaves out, may be lower.", "In its magnetic order, a distortion shifts atoms by up to 0.01 Å, which is averaged out in the structure that is given.", "The ground state's bands, in r²SCAN, touch or overlap only slightly, and that functional can close a real gap."]}}